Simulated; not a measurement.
{"formula": "Hg2CdO2(SO4)", "space_group": "P-1", "property": "elastic stiffness", "method": {"name": "r²SCAN, from the stresses under strains of about 1% with the atoms relaxed, at 0 K", "program": "dft", "known_error": "In our tests of r²SCAN on semiconductors and insulators without moments, the bulk modulus was typically 6% from the measured one (167 crystals), and the shear modulus 4%, mostly too high (57)."}, "notes": ["The constants are the independent ones, in Voigt's notation, with x along a and y in the plane of a and b.", "The first three moduli are a polycrystal's, as Hill's means of Reuss's and Voigt's bounds, and they give the sound speeds and the Debye temperature. The hydrostatic bulk modulus is a single crystal's, in the limit of zero pressure. The minimum conductivity is Cahill's estimate of what vibrations alone would carry in the same solid fully disordered, at high temperature, and isn't the crystal's.", "An elastically stable crystal can still have unstable vibrations.", "The values leave out spin–orbit coupling.", "The remaining notes are on the crystal's structure and ground state.", "The gap of an oxide of Zn, Cd, In or tetravalent Sn in r²SCAN is often half the real one."], "caution": "Some of these results are doubtful; see the notes after them.", "values": {"bulk_modulus_GPa": 63.8, "shear_modulus_GPa": 17.4, "young_modulus_GPa": 47.9, "poisson_ratio": 0.38, "elastically_stable": true, "elastic_constants_GPa": {"C11": 180, "C12": 70.0, "C13": 41.9, "C22": 97.7, "C23": 36.3, "C33": 69.8, "C44": 14.5, "C55": 6.4, "C66": 19.7, "C14": -8.9, "C15": 1.1, "C16": -2.9, "C24": -4.0, "C25": 0.4, "C26": 1.1, "C34": -2.5, "C35": 0.0, "C36": 6.5, "C45": 1.4, "C46": -2.7, "C56": -2.6}, "density_g_per_cm3": 7.21, "hydrostatic_bulk_modulus_GPa": 56.1, "bulk_modulus_bounds_GPa": [56.1, 71.6], "shear_modulus_bounds_GPa": [13.4, 21.4], "universal_anisotropy_index": 3.3, "bulk_over_shear_modulus": 3.67, "young_moduli_along_x_y_z_GPa": [121, 63.8, 52.1], "linear_compressibilities_along_x_y_z_per_TPa": [0.87, 5.59, 11.4], "longitudinal_sound_speed_km_per_s": 3.47, "transverse_sound_speed_km_per_s": 1.55, "mean_sound_speed_km_per_s": 1.75, "debye_temperature_K": 213, "minimum_lattice_thermal_conductivity_W_per_m_K": 0.61}, "structure": {"cell": {"a": 6.803, "b": 7.216, "c": 7.41, "alpha": 73.37, "beta": 66.46, "gamma": 63.3}, "sites": [["Hg", "2i", 0.1577, 0.3605, 0.2851], ["Hg", "2i", 0.3401, 0.6358, 0.7162], ["Cd", "2i", 0.3313, 0.1297, 0.7226], ["S", "2i", 0.2066, 0.8661, 0.195], ["O", "2i", 0.0352, 0.104, 0.6753], ["O", "2i", 0.1478, 0.4703, 0.7644], ["O", "2i", 0.2069, 0.0645, 0.0617], ["O", "2i", 0.3059, 0.691, 0.0806], ["O", "2i", 0.3439, 0.8203, 0.3274], ["O", "2i", 0.4508, 0.2015, 0.3636]], "relaxed_in": "r²SCAN", "starting_structure": "a measured one from the Crystallography Open Database"}, "ground_state": {"method": "r²SCAN", "program": "dft", "energy_above_hull_meV_per_atom": 0, "magnetic_order": "none"}, "notes_on_the_results": {"notes": ["The crystal is so anisotropic that its polycrystal's shear modulus, and what follows from that, is only a rough guide."]}, "run_times": {"this_property": ["r²SCAN relaxation in a fixed cell for the elastic constants, 13 runs (20 atoms, 80 k-points): from 12 s (1 step) to 63 s (7 steps) on 16 vCPUs, summing to 8.2 min."]}}